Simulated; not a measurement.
{"formula": "K2CdSn", "space_group": "Cmcm", "property": "Bader charges", "method": {"name": "r²SCAN, with Bader's analysis of the density", "program": "our DFT code", "known_error": "In our tests on over 100 crystals, our DFT code's and VASP's mean charges of an element differed by 0.01 e in the median, and by about 0.3 e at most, in perchlorates, where our DFT code's match a calculation with all the electrons."}, "notes": ["A Bader charge is not an oxidation state: in a salt it's usually smaller, and in an alloy it also counts how the atoms share the space.", "Our own script averages the atoms' charges, and gives any maximum of the density on a bond between two like atoms of a non-metal or metalloid to those atoms.", "The values leave out spin–orbit coupling."], "caution": "The crystal's structure or ground state is in some doubt; see the notes after the results.", "structure": {"cell": {"a": 10.929, "b": 8.58, "c": 6.457}, "sites": [["K", "8g", 0.172, 0.3567, 0.25], ["Cd", "4a", 0, 0, 0], ["Sn", "4c", 0, 0.7364, 0.25]], "relaxed_in": "r²SCAN", "starting_structure": "a calculated one from the Alexandria database"}, "values": {"mean_charges_e": {"K": 0.73, "Cd": -0.32, "Sn": -1.15}, "mean_basin_volumes_Å3": {"K": 26.4, "Cd": 40.5, "Sn": 58.1}}, "ground_state": {"method": "r²SCAN", "program": "our DFT code", "energy_above_hull_meV_per_atom": 0, "magnetic_order": "none"}, "notes_on_the_results": {"notes": ["The remaining notes are on the crystal's structure and ground state.", "Learned potentials relaxed some other structures of this formula and put them higher, and DFT didn't calculate them, so one may still be lower.", "In r²SCAN, a gap as narrow as this crystal's is often half the real one, or less."]}, "run_times": {"this_property": ["Our DFT code, r²SCAN single point with Bader charges (8 atoms, 144 k-points): 23 s on 4 vCPUs (Intel Xeon)."]}}